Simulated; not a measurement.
{"formula": "FeCo14Zn", "space_group": "Amm2", "property": "orbital make-up of the electronic states", "method": {"name": "r²SCAN, with Löwdin's projections of the states", "program": "our DFT code", "known_error": "In our tests on 61 crystals, our DFT code and VASP agreed within 0.05 eV on a centre and 1 point on a share nine times in ten, but another choice of orbitals often changes a share by 10 to 60% of itself, and typically moves a centre by 0.1 eV, or by 0.3 for an early metal's d and 0.7 for a metal's p."}, "notes": ["Our DFT code projects the states on free atoms' orbitals, made orthogonal by Löwdin's method, and our own script averages over energy, so counts and shares are approximate.", "A shell's centre is the mean energy of the middle 80% of its filled states, over all its element's atoms, and its marks are the means around their 10% and 90% points. Its count includes its share of the bonds, so a formally empty shell has one too.", "In our tests against measurement (in arXiv:1505.05245 and arXiv:2007.11150), r²SCAN put the d states of Zn and Cd 1.6 to 3.2 eV too high.", "Energies are from the Fermi level, and states are counted down to −12 eV, or −17 for Zn 3d. A shell may have gaps between its marks, so its centre is a mean and needn't be a level. Weight in a distant band can pull a mark far out, and the centre too.", "Densities of states are of both spins, and are converged to about 5%, except beside narrow peaks and in dips. Those at the Fermi level are averaged over about 0.1 eV, so beside a steep edge they take in its tail.", "The rest of the states lies in shells that aren't named, such as most elements' outer s, or in no orbital, as between the atoms. Most metals' empty p shells aren't projected on, so their neighbours' counts and shares take in part of that weight.", "The remaining notes are on the crystal's structure and ground state.", "r²SCAN puts the magnetic metals Cr, Fe and Co too low in energy beside many of their compounds, so one that has been made can seem unstable, most of all where that element is among its competing phases.", "r²SCAN can give a metal moments that are too large, or that the real one lacks, and can choose the wrong order."], "structure": {"cell": {"a": 8.133, "b": 4.99, "c": 8.632}, "sites": [["Fe", "2a", 0, 0, 0], ["Co", "2b", 0.5, 0, 0.1701], ["Co", "2b", 0.5, 0, 0.6713], ["Co", "4c", 0.256, 0, 0.8364], ["Co", "4c", 0.2492, 0, 0.3351], ["Co", "4d", 0, 0.2456, 0.2512], ["Co", "4e", 0.5, 0.247, 0.9193], ["Co", "8f", 0.2558, 0.2523, 0.0879], ["Zn", "2a", 0, 0, 0.5049]], "relaxed_in": "r²SCAN", "starting_structure": "a calculated one from the Alexandria database"}, "values": {"filled_shells": {"Fe 3d": {"electrons_per_atom": 6.7, "centre_eV": -3.17, "lower_mark_eV": -5.2, "upper_mark_eV": -1.2}, "Co 3d": {"electrons_per_atom": 7.8, "centre_eV": -2.77, "lower_mark_eV": -4.9, "upper_mark_eV": -0.9}, "Zn 3d": {"electrons_per_atom": 9.9, "centre_eV": -7.82, "lower_mark_eV": -7.9, "upper_mark_eV": -7.1}}, "states_at_the_fermi_level_per_eV_per_atom": 0.8, "mean_states_per_eV_per_atom_in_ranges_from_the_fermi_level": {"−1.5 to 0 eV": 1.05, "−0.3 to 0 eV": 0.73, "0 to 0.3 eV": 0.67, "0 to 1.5 eV": 1.08}, "shares_at_the_fermi_level_percent": {"Co 3d": 83, "Fe 3d": 3, "the rest": 14}, "states_at_the_fermi_level_per_eV_per_atom_of_its_element": {"Fe 3d": 0.38, "Co 3d": 0.75, "Zn 3d": 0.027}}, "ground_state": {"method": "r²SCAN", "program": "our DFT code", "energy_above_hull_meV_per_atom": 65, "magnetic_order": "ferromagnetic"}, "notes_on_the_results": {"notes": ["Within 1.5 eV of the Fermi level the density of states, per eV and atom and averaged over about 0.1 eV, is highest (2.07) at the lower end of that range. Within 1.5 eV of the Fermi level it is lowest (0.65) at +0.20 eV."]}, "run_times": {"this_property": ["Our DFT code, r²SCAN single point with density of states (16 atoms, 320 k-points, 1,800-point k-mesh for the density of states, spin-polarised): 8.2 min on 16 vCPUs (Intel Xeon)."]}}